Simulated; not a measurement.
{"formula": "AgBiSnS3", "space_group": "P2_1/m", "property": "effective masses", "method": {"name": "r²SCAN+rVV10 without spin–orbit coupling or phonons, as the bare bands' conductivity masses, averaged over each edge's carriers at 300 K", "program": "The DFT code and BoltzTraP2 26.3.1", "known_error": "Without spin–orbit coupling, masses in compounds of Tl, Pb, Bi, Po or At can be far off, and in our tests on two lead chalcogenides were about four times the measured ones or more."}, "notes": ["A carrier's mass is the harmonic mean over directions.", "The distance to the next band is the least at one k-point, among the states within 0.1 eV of the edge.", "Spin–orbit coupling on its heavy atoms can change the masses markedly.", "Coordinates of k are in the reciprocal axes of the conventional cell.", "The remaining notes are on the crystal's structure and ground state.", "r²SCAN+rVV10 puts Cu's and Ag's filled d levels too high, so such a compound's gap is typically 0.6 to 1.1 eV too narrow, and can close.", "With spin–orbit coupling a gap in r²SCAN+rVV10 is usually too narrow, so it needn't be nearer the real one than the gap without."], "values": {"electron_mass_mₑ": 0.39, "electron_masses_by_direction_mₑ": {"at 3° from [10−1]": 0.24, "along b": 0.43, "at 5° from [101]": 0.77}, "electron_density_of_states_mass_mₑ": 1.2, "effective_density_of_conduction_states_at_300_K_per_cm3": 3.4e+19, "conduction_bottom_at": "near k = (0.32, 0.39, 0.24)", "distance_to_the_next_conduction_band_eV": 0.13, "hole_mass_mₑ": 0.56, "hole_masses_by_direction_mₑ": {"along b": 0.3, "at 19° from [10−1]": 0.76, "at 21° from the normal to the ab plane": 1.6}, "hole_density_of_states_mass_mₑ": 1.2, "effective_density_of_valence_states_at_300_K_per_cm3": 3.2e+19, "valence_top_at": "near k = (0.5, 0.08, 0)", "distance_to_the_next_valence_band_eV": 0.31}, "structure": {"cell": {"a": 8.825, "b": 3.921, "c": 8.514, "beta": 98.43}, "sites": [["Ag", "2e", 0.1026, 0.25, 0.0695], ["Bi", "2e", 0.6408, 0.25, 0.6802], ["Sn", "2e", 0.7696, 0.25, 0.2168], ["S", "2e", 0.336, 0.25, 0.581], ["S", "2e", 0.3904, 0.25, 0.1118], ["S", "2e", 0.9998, 0.25, 0.7562]], "relaxed_in": "r²SCAN+rVV10", "starting_structure": "a calculated one from the Alexandria database"}, "ground_state": {"method": "r²SCAN+rVV10", "program": "dft", "energy_above_hull_meV_per_atom": 111, "magnetic_order": "none"}, "run_times": {"this_property": ["r²SCAN+rVV10 single point with band energies, 6 runs (12 atoms, 36 k-points): from 9 s (bands at 56 k-points) to 21 s (bands at 320 k-points) on 16 vCPUs (AMD EPYC), summing to 96 s.", "r²SCAN+rVV10 single point with band energies (12 atoms, 36 k-points, bands at 2 k-points): 8 s on 4 vCPUs (AMD EPYC).", "BoltzTraP2, band interpolation and Boltzmann transport (12 atoms, 4 bands, 764 irreducible k-points): 29 s on 4 vCPUs (AMD EPYC).", "Together these used 28 vCPU-minutes."]}}